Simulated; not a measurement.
{"formula": "LuCrO3", "space_group": "Pnma", "property": "lattice thermal conductivity", "of": {"temperature_K": 600}, "method": {"name": "the phonons' Boltzmann equation with three-phonon, four-phonon and isotope scattering but none by spins, and wave-like tunnelling between branches, on forces from r²SCAN+U", "program": "The DFT code, phono3py 4.13 and FourPhonon 1.3, with our own scripts for the force constants", "known_error": "In our test of r²SCAN near 300 K on 44 crystals that are bonded in three dimensions, it lay typically 13% above single crystals' measured values and 50% above polycrystals', and one in ten was off by a factor of 2. None of those was a metal or a magnet, or held hydrogen."}, "notes": ["The crystal is taken as perfectly ordered, and any mixing of its elements on one kind of site, as in a solid solution, would usually lower the conductivity, and greatly if their masses differ widely.", "The conductivity is a mean over directions, for the perfect lattice as it is at 0 K, whether or not that survives to this temperature.", "The force constants were fitted to the forces in 70 randomly displaced supercells, with Born charges found by perturbation theory with PBEsol+U, on the crystal as relaxed in that, with a U of 2.8 eV on Cr.", "The forces are those of the antiferromagnetic state that was calculated, at 0 K. Heat that the spins carry is left out, and so is their scattering of phonons. That scattering would lower the lattice's part, above all where the spins are disordered. In our test at 300 K, MnF₂, MnO and MnTe, and NiO and Fe₂O₃ with a U, came out at 0.7 to 1.4 times their measured conductivities, but Cr₂O₃ at 3.4 times.", "The strongest bonds set the cubic forces' share, which says little of a loosely held atom.", "The carriers' medians are weighted by the heat that each mode carries, and that of the free path needn't be the product of the other two. These medians follow whichever modes still carry the heat, so more scattering can raise them.", "Branches are counted from the lowest at each wavevector.", "The phonons' mesh has 315 wavevectors, and a listed mode's share of the heat is that of all its equivalent wavevectors together. The modes nearest Γ also stand for the longer waves that the mesh misses, so their shares, and those of the lowest frequencies, depend on the mesh. The four-phonon rates are sampled at random, so the lifetime and share of a mode that is scattered mostly that way can be far off.", "Tunnelling between branches is in the conductivity, and is left out of the shares of the heat and of the medians.", "An element's sites are numbered in the order in which the structure lists them.", "The heat capacity and the diffusivity too are the vibrations' alone.", "Wavevectors q are in the reciprocal axes of the conventional cell.", "The remaining notes are on the crystal's structure and ground state.", "In our tests on oxides, the gap in r²SCAN with a U missed measured ones by 0.5 eV on average, and was about as often too wide as too narrow.", "r²SCAN+U can choose the wrong magnetic order, or give one to a crystal that really has none."], "values": {"conductivity_W_per_m_K": 3.8, "conductivity_by_axis_W_per_m_K": {"a": 4.0, "b": 3.6, "c": 3.8}, "isotopically_pure_conductivity_W_per_m_K": 3.8, "conductivity_in_100_nm_grains_W_per_m_K": 2.8, "conductivity_by_axis_within_one_100_nm_grain_W_per_m_K": {"a": 3.0, "b": 2.7, "c": 2.8}, "frequency_below_which_heat_is_carried_in_100_nm_grains_cm-1": {"50%": 72, "90%": 317}, "percent_of_heat_by_the_lowest_three_branches_in_100_nm_grains": 61, "lattice_thermal_diffusivity_mm2_per_s": 1.1, "isochoric_heat_capacity_MJ_per_m3_K": 3.6, "heat_carriers": {"median_free_path_nm": 33, "median_speed_km_per_s": 3.0, "median_lifetime_ps": 8.9, "percent_of_heat_capacity_that_carries_half_the_heat": 0.37}, "frequency_below_which_heat_is_carried_cm-1": {"50%": 61, "90%": 284}, "percent_of_heat_by_frequency_cm-1": {"0 to 50": 35, "50 to 100": 41, "100 to 150": 5, "150 to 200": 1, "200 to 250": 5, "250 to 300": 5, "300 to 350": 3, "350 to 400": 2, "over 400": 4}, "percent_of_heat_by_branch": {"1": 25, "2": 21, "3": 26, "4": 3, "5": 1, "6": 0, "7 to 60": 24}, "modes_that_carry_the_most_heat": [{"branch": 3, "at": "q = (1/7, 0, 0)", "equivalent_wavevectors": 2, "frequency_cm-1": 57, "speed_km_per_s": 6.1, "lifetime_ps": 23, "percent_of_heat": 6.5}, {"branch": 3, "at": "q = (0, 0, 1/9)", "equivalent_wavevectors": 2, "frequency_cm-1": 44, "speed_km_per_s": 5.9, "lifetime_ps": 30, "percent_of_heat": 6.0}, {"branch": 1, "at": "q = (1/7, 0, 1/9)", "equivalent_wavevectors": 4, "frequency_cm-1": 37, "speed_km_per_s": 3.1, "lifetime_ps": 33, "percent_of_heat": 3.9}, {"branch": 3, "at": "q = (0, 1/5, 1/9)", "equivalent_wavevectors": 4, "frequency_cm-1": 66, "speed_km_per_s": 5.0, "lifetime_ps": 12, "percent_of_heat": 3.6}, {"branch": 3, "at": "q = (0, 1/5, 0)", "equivalent_wavevectors": 2, "frequency_cm-1": 53, "speed_km_per_s": 5.3, "lifetime_ps": 16, "percent_of_heat": 3.5}, {"branch": 1, "at": "q = (1/7, 1/5, 1/9)", "equivalent_wavevectors": 8, "frequency_cm-1": 47, "speed_km_per_s": 2.9, "lifetime_ps": 15, "percent_of_heat": 2.7}, {"branch": 1, "at": "q = (0, 1/5, 0)", "equivalent_wavevectors": 2, "frequency_cm-1": 29, "speed_km_per_s": 3.2, "lifetime_ps": 35, "percent_of_heat": 2.7}, {"branch": 3, "at": "q = (1/7, 0, 1/9)", "equivalent_wavevectors": 4, "frequency_cm-1": 73, "speed_km_per_s": 5.7, "lifetime_ps": 6.9, "percent_of_heat": 2.7}], "heat_capacity_weighted_anharmonic_linewidth_percent_of_frequency": 3.4, "cubic_forces_at_classical_thermal_displacements_percent_of_harmonic": 19, "four_phonon_percent_of_heat_carrying_phonons_scattering": 18, "tunnelling_percent_of_conductivity": 14}, "structure": {"cell": {"a": 5.502, "b": 7.485, "c": 5.167}, "sites": [["Lu", "4c", 0.0716, 0.25, 0.479], ["Cr", "4a", 0, 0, 0], ["O", "4c", 0.4566, 0.25, 0.6185], ["O", "8d", 0.1952, 0.5597, 0.6893]], "relaxed_in": "r²SCAN+U (U = 1 eV on Cr)", "starting_structure": "a calculated one from the Materials Project"}, "ground_state": {"method": "r²SCAN+U", "program": "dft", "energy_above_hull_meV_per_atom": 0, "magnetic_order": "antiferromagnetic"}, "notes_on_the_results": {"notes": ["The conductivity would be 22% higher without four-phonon scattering, and unchanged in the relaxation-time approximation.", "Our own correction for the longest sound waves, which phono3py's mesh samples poorly, gives 17% of the conductivity.", "The grains' walls are taken to scatter every phonon. The conductivity in grains includes 0.52 W/(m K) of tunnelling, which was calculated again with the walls' scattering added to the modes' widths. The values by axis within one grain include tunnelling.", "Tunnelling isn't calculated again for the mean values without four-phonon scattering and with one isotope of each element, but is held at 0.52 W/(m K).", "By the fitted force constants, the lowest optical mode at Γ is 80 cm⁻¹, moving the atoms mostly along b, with 84% of its kinetic energy on Lu and 11% on O (11% on O2); and the lowest mode of the waves that double the cell, at q = (0, 1/2, 0), is 67 cm⁻¹, moving the atoms mostly along c, with 74% of its kinetic energy on Lu, 13% on O and 12% on Cr. A mode can be low because its atoms are heavy, so these shares needn't show which atom is held most loosely.", "A separate calculation of its harmonic spectrum, by frozen waves, found no imaginary mode at its own wavevectors."]}, "run_times": {"this_property": ["Drawing of randomly displaced supercells: 2 s on 4 vCPUs (AMD EPYC).", "r²SCAN+U single point, 74 runs (spin-polarised): from 14 s (60 atoms, 6 k-points) to 67 s (100 atoms, 2×2×2 k-mesh) on 16 vCPUs, summing to 42 min.", "PBEsol+U single point (20 atoms, 54 k-points, spin-polarised): 19 s on 4 vCPUs (AMD EPYC).", "PBEsol+U single point (20 atoms, 200 k-points, spin-polarised): 19 s on 16 vCPUs (AMD EPYC).", "PBEsol+U relaxation (20 atoms, 54 k-points, spin-polarised, 5 steps): 13 s on 16 vCPUs (AMD EPYC).", "PBEsol+U single point with band energies, 2 runs (20 atoms, 200 k-points, spin-polarised): 28 s (bands at 56 k-points) and 32 s (bands at 101 k-points) on 16 vCPUs (AMD EPYC).", "PBEsol+U DFPT permittivity and Born charges with their ground state (20 atoms, 72 k-points, further k-points of its own for the field's response, spin-polarised): 1.7 min on 16 vCPUs (AMD EPYC).", "phono3py and FourPhonon, phonon Boltzmann transport with three-phonon scattering and randomly sampled four-phonon processes, after a fit of force constants to given forces (20 atoms, 315 three-phonon q-points): 4.8 min on 16 vCPUs (AMD EPYC).", "Together these used 13 vCPU-hours."]}}